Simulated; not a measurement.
{"formula": "La2PdAu2", "space_group": "C2/m", "property": "relaxed structure and formation energy", "method": {"name": "r²SCAN", "program": "our DFT code", "known_error": "On alloys and other crystals with few anions or none in our tests, it missed measured formation enthalpies by 0.05 eV per atom and volumes by 1.5% on average. Its competing phases and elements may have used any of our builds. Put on one zero, their energies agreed within 0.13 meV per atom in nine of ten, but about one magnetic run in fifty ended in another state."}, "notes": ["A learned potential took the relaxation's first steps, and DFT finished it. No distortion of lower symmetry was looked for, except any that an order of spins or orbitals brings, so the crystal may be unstable against one.", "The values with spin–orbit coupling rest on a further run, with no atom moved. All the others leave it out. In our tests on six compounds, our DFT code and VASP differed by 0.01 eV per atom on average in the coupling's effect on the formation energy.", "The hull is built from a list of measured and predicted phases of these elements, in the same method. Most of those were relaxed by a learned potential and then loosely by DFT, which in a few left the potential's cell as it was.", "In our tests the cohesive energies of 22 transition metals missed by 0.4 eV per atom on average, and a compound carries its elements' errors in proportion.", "The states at the Fermi level are averaged over about 0.1 eV.", "A label such as La1 counts that element's sites, in the structure's order.", "The formation energy is relative to double hcp La, fcc Pd (ferromagnetic in r²SCAN, unlike the real metal; the moments lower that metal by about 10 meV per Pd atom) and fcc Au.", "Our list of phases has no other structure of this formula, so none was compared."], "structure": {"cell": {"a": 11.122, "b": 4.18, "c": 11.8, "beta": 113.5}, "sites": [["La", "4i", 0.0314, 0, 0.3493], ["La", "4i", 0.1856, 0, 0.1139], ["Pd", "4i", 0.2948, 0, 0.6919], ["Au", "4i", 0.3617, 0, 0.4321], ["Au", "4i", 0.4601, 0, 0.1098]], "relaxed_in": "r²SCAN", "before_relaxation": {"source": "a calculated one from the Open Quantum Materials Database", "space_group": "C2/m", "cell": {"a": 10.993, "b": 4.181, "c": 11.848, "beta": 112.11}, "sites": [["La", "4i", 0.0187, 0, 0.3451], ["La", "4i", 0.1838, 0, 0.1151], ["Pd", "4i", 0.2976, 0, 0.6917], ["Au", "4i", 0.3559, 0, 0.4422], ["Au", "4i", 0.4581, 0, 0.1093]]}}, "values": {"formation_energy_eV_per_atom": -0.901, "energy_above_hull_meV_per_atom": 0, "cohesive_energy_eV_per_atom": 4.66, "band_gap_eV": 0.0, "states_at_fermi_level_per_eV_per_atom": 0.56, "unenhanced_sommerfeld_coefficient_mJ_per_K2_per_mol_of_atoms": 1.31, "density_g_per_cm3": 10.27, "volume_Å3_per_atom": 25.15, "magnetic_order": "none", "formation_energy_with_spin_orbit_eV_per_atom": -0.914, "band_gap_with_spin_orbit_eV": 0.0, "states_at_fermi_level_with_spin_orbit_per_eV_per_atom": 0.55, "dimensions_of_bonding": 3, "is_polar": false, "nearest_neighbours_Å": {"Pd–Au": 2.74, "La–Pd": 3.02}, "neighbours": {"La1": "3 Pd (2 at 3.02 and 1 at 3.46 Å), 7 Au at 3.16 to 3.40 Å and 2 La at 3.80 and 3.89 Å", "La2": "2 Pd at 3.04 Å, 6 Au (1 at 3.07, 4 at 3.25 and 1 at 3.47 Å) and 2 La at 3.80 and 3.93 Å", "Pd": "4 Au (2 at 2.74, 1 at 2.80 and 1 at 3.43 Å) and 5 La (2 at 3.02, 2 at 3.04 and 1 at 3.46 Å)", "Au1": "3 Pd (2 at 2.74 and 1 at 3.43 Å), 1 Au at 2.85 Å and 6 La at 3.16 to 3.47 Å", "Au2": "1 Pd at 2.80 Å, 1 Au at 3.06 Å and 7 La (1 at 3.07, 4 at 3.25 and 2 at 3.35 Å)"}, "lowest_mixture_of_other_formulas": [{"formula": "La3Pd2Au3", "space_group": "Cmcm", "share_of_atoms": 0.8, "formation_energy_eV_per_atom": -0.9, "structure_is_from": "OQMD"}, {"formula": "LaAu", "space_group": "Cmcm", "share_of_atoms": 0.2, "formation_energy_eV_per_atom": -0.9, "structure_is_from": "the Materials Project"}], "energy_above_that_mixture_meV_per_atom": -1}, "notes_on_the_results": {"notes": ["No lower state came from starting with parallel or opposed spins."]}, "run_times": {"relaxation_and_ground_state": ["The learned potential PET-MAD, first guess at the structure, which DFT may not use (10 atoms): 10 s on 4 vCPUs (AMD EPYC).", "Our DFT code, r²SCAN single point, 3 runs (10 atoms): from 14 s (144 k-points, light settings) to 18 s (40 k-points, spin-polarised) on 4 vCPUs (AMD EPYC), summing to 48 s.", "Our DFT code, r²SCAN single point, 9 runs: from 9 s (10 atoms, 144 k-points, spin-polarised, light settings) to 30 s (20 atoms, 72 k-points, spin-polarised, light settings) on 16 vCPUs (AMD EPYC), summing to 2.5 min.", "Our DFT code, r²SCAN relaxation (10 atoms, 180 k-points, 7 steps): 17 s on 16 vCPUs (AMD EPYC).", "Our DFT code, r²SCAN single point with band energies (10 atoms, 200 k-points, bands at 294 k-points): 28 s on 16 vCPUs (AMD EPYC).", "Our DFT code, r²SCAN single point with density of states (10 atoms, 100 k-points, 800-point k-mesh for the density of states): 18 s on 16 vCPUs (AMD EPYC).", "Our DFT code, r²SCAN+SOC single point with density of states (10 atoms, 100 k-points, 800-point k-mesh for the density of states): 57 s on 16 vCPUs (AMD EPYC).", "Together these used 76 vCPU-minutes."]}}